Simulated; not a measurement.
{"formula": "TaO2", "space_group": "I4_1/a", "property": "large polarons", "method": {"name": "r²SCAN, by Fröhlich's model and Feynman's solution of it, from the band masses, the Born charges and the vibrations at Γ", "program": "dft", "known_error": "In our tests on six simple semiconductors and halides, the electrons' coupling lay within 20% of the value that follows from measurements in five (listed by Devreese, arXiv:cond-mat/0004497) and was half of it in CuCl (whose measured phonon we took from memory), and holes, edges of d or f bands and compounds of Pb, Bi or Po weren't tested."}, "notes": ["Spin–orbit coupling is left out. Where an edge is made of the levels of Ta, other than s levels, it can change that carrier's mass severalfold, and the other values change with the mass.", "Masses are in electron masses, at the polar phonons' energy from each band edge, and α is the Fröhlich coupling. The model leaves out short-range forces, which can trap a carrier whatever its α.", "Here k is in the reciprocal vectors of the cell that is given."], "caution": "Some of these results are doubtful; see the notes after them.", "values": {"electron_frohlich_coupling": 0.7, "electron_polaron_binding_meV": 40, "electron_polaron_mass_m_e": 0.78, "hole_frohlich_coupling": null, "hole_polaron_binding_meV": null, "hole_polaron_mass_m_e": null, "mean_longitudinal_polar_phonon_meV": 57}, "structure": {"origin_choice": 2, "cell": {"a": 9.696, "c": 5.95}, "sites": [["Ta", "16f", 0.0107, 0.0064, 0.2749], ["O", "16f", 0.102, 0.4019, 0.0077], ["O", "16f", 0.1099, 0.3844, 0.4852]], "relaxed_in": "r²SCAN", "starting_structure": "a guess, made by putting other elements into another crystal's structure, and relaxing or resizing it with learned potentials"}, "ground_state": {"method": "r²SCAN", "program": "dft", "energy_above_hull_meV_per_atom": 40, "magnetic_order": "none"}, "notes_on_the_results": {"notes": ["ε∞ is 10.56 and ε₀ is 25.9, and 1/ε∞ − 1/ε₀, as a mean over directions, is 0.0556. The longitudinal polar modes that screen most lie between 32 and 93 meV.", "Electrons, at Γ: the conductivity mass is 0.68, and α uses ⟨√m⟩² = 0.65, over 2 bands. Summed over the polar modes, α is 0.70, and with a mean phonon of 57 meV the length √(ħ/2mω) is 10.1 Å. The polaron is bound by 40.4 meV, and its mass is 0.78. By direction and band, the masses run from about 0.36 to 1.4 or more, so one mass stands for them only roughly.", "Holes, at the zone-boundary point k = (0.5, 0, 0.5): the conductivity mass is 3.1, and α uses ⟨√m⟩² = 3.3. Summed over the polar modes, α is 1.63, and with a mean phonon of 57 meV the length √(ħ/2mω) is 4.5 Å. The polaron is bound by 94.6 meV, and its mass is 4.6. With the band's anisotropy, the coupling adds to the polaron's mass, to first order, as α = 2.21 would in a round band. By direction and band, the masses run from about 1.2 to 18 or more, so one mass stands for them only roughly. So heavy a carrier, with so short a length, may really be a small polaron, which this model doesn't describe. The band is no ellipsoid, and by a rough estimate its warping could change the polaron's mass by over a fifth. None of these numbers for the holes counts as a value, since in some directions their band turns back short of the energy at which its mass is fitted, so that the fitted masses jump from one direction to the next.", "Each band within 0.12 eV of an edge is calculated out to 0.4 Å⁻¹ from it, and interpolated smoothly between the calculated directions. The conductivity mass is from the carriers' mean squared speed in those bands, by Boltzmann's weights. Their kT is set to two fifths of the phonons' energy, so that a parabolic band's current would be carried at that energy.", "For the coupling and the range of masses, a band is taken as a parabola in each direction, which understates α and the polaron's mass where it flattens further out. Where it doesn't reach the phonons' energy, the parabola is fitted where it comes nearest to that, and is rough. In the coupling, a split-off band counts by its Boltzmann factor at 300 K, or is left out if it's over 0.04 eV away and flat in some direction. A polaron's mass is the conductivity mass times the factor that Feynman's whole solution gives for the ellipsoid that best fits its band.", "With so narrow a calculated gap, ε∞ and a light band's mass can be far off, and the polarons' values with them.", "The remaining notes are on the crystal's structure and ground state.", "In r²SCAN, a gap as narrow as this crystal's is often half the real one, or less."]}, "run_times": {"this_property": ["r²SCAN DFPT Γ-point phonons, permittivity and Born charges with their ground state (24 atoms, 160 k-points, further k-points of its own for the field's response): 2.2 min on 16 vCPUs (AMD EPYC).", "r²SCAN single point with band energies, 2 runs (24 atoms, 96 k-points): 7 s (bands at 49 k-points) and 12 s (bands at 189 k-points) on 16 vCPUs (AMD EPYC).", "r²SCAN single point with band energies (24 atoms, 96 k-points, bands at 190 k-points): 2.5 min on 4 vCPUs (Intel Xeon).", "Together these used 50 vCPU-minutes."]}}